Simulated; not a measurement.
{"formula": "Ca2MgAg3Al4", "space_group": "P-4m2", "property": "electric field gradients and quadrupole couplings", "method": {"name": "r²SCAN", "program": "dft", "known_error": "In our tests on 74 crystals, 83 quadrupole couplings of various elements lay typically 10% from the measured ones, and within 25% four times in five, though small ones can be far off."}, "notes": ["The gradients are for atoms at rest. Vzz is the tensor's principal value of largest size. A coupling is the size of eQVzz/h, for the isotope's tabulated quadrupole moment Q (Stone, IAEA, INDC(NDS)-0833, 2021). A site's number counts its element's sites in the structure's order."], "caution": "Some of these results are doubtful; see the notes after them.", "structure": {"cell": {"a": 4.226, "c": 11.856}, "sites": [["Ca", "2g", 0, 0.5, 0.2613], ["Mg", "1a", 0, 0, 0], ["Ag", "1b", 0.5, 0.5, 0], ["Ag", "2g", 0, 0.5, 0.6338], ["Al", "1c", 0.5, 0.5, 0.5], ["Al", "1d", 0, 0, 0.5], ["Al", "2g", 0, 0.5, 0.8496]], "relaxed_in": "r²SCAN", "starting_structure": "a calculated one from the Alexandria database"}, "values": {"sites": {"Ca": {"Vzz_1e21_V_per_m2": 1.68, "asymmetry": 0.24, "isotope": "43Ca", "quadrupole_coupling_size_MHz": 1.65, "highest_NQR_line_MHz": 0.352}, "Mg": {"Vzz_1e21_V_per_m2": -0.69, "asymmetry": 0.0, "isotope": "25Mg", "quadrupole_coupling_size_MHz": 3.34, "highest_NQR_line_MHz": 1.0}, "Ag1": {"Vzz_1e21_V_per_m2": -4.24, "asymmetry": 0.0}, "Ag2": {"Vzz_1e21_V_per_m2": -3.44, "asymmetry": 0.03}, "Al1": {"Vzz_1e21_V_per_m2": -0.42, "asymmetry": 0.0, "Vzz_axis": "along c", "isotope": "27Al", "quadrupole_coupling_size_MHz": 1.5, "highest_NQR_line_MHz": 0.45}, "Al2": {"Vzz_1e21_V_per_m2": -0.45, "asymmetry": 0.0, "Vzz_axis": "along c", "isotope": "27Al", "quadrupole_coupling_size_MHz": 1.59, "highest_NQR_line_MHz": 0.478}, "Al3": {"Vzz_1e21_V_per_m2": -1.56, "asymmetry": 0.32, "Vzz_axis": "along c (towards a neighbouring Ag)", "isotope": "27Al", "quadrupole_coupling_size_MHz": 5.52, "highest_NQR_line_MHz": 1.62}}}, "ground_state": {"method": "r²SCAN", "program": "dft", "energy_above_hull_meV_per_atom": 93, "magnetic_order": "none"}, "notes_on_the_results": {"notes": ["By Löwdin's projections, Al1's p orbital along the axis of Vzz holds 0.92 electrons, and the two across it 0.77 each on average; Al2's p orbital along the axis of Vzz holds 0.92 electrons, and the two across it 0.77 each on average; Al3's p orbital along the axis of Vzz holds 1.01 electrons, and the two across it 0.91 each on average. These counts move charge from anions to cations, so they compare only between sites with like neighbours, and to about 0.03 electron. In our tests an imbalance of under 0.2 electron followed the gradient poorly.", "At Ca, Mg, Ag1 and Ag2, a coarser mesh of k-points may change the gradient by up to a quarter, or by 0.04 × 10²¹ V/m² where it is small."]}, "run_times": {"this_property": ["r²SCAN single point with electric field gradients, 2 runs (10 atoms): 11 s (968 k-points) and 14 s (1,960 k-points) on 16 vCPUs (AMD EPYC).", "r²SCAN single point (10 atoms, 432 k-points): 20 s on 4 vCPUs (AMD EPYC).", "Together these used 8.0 vCPU-minutes."]}}